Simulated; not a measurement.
{"formula": "SrLa7Cu3ZnO16", "space_group": "P1", "property": "altermagnetism and spin splitting", "method": {"name": "r²SCAN", "program": "dft", "known_error": "Its classing of a given order agreed with a second analysis for all 137 antiferromagnets in our tests, so it is as sure as the calculated order and structure."}, "notes": ["The remaining notes are on the crystal's structure and ground state.", "r²SCAN can choose the wrong magnetic order, or give one to a crystal that really has none."], "caution": "The crystal's structure or ground state is in some doubt; see the notes after the results.", "values": {"is_altermagnet": false, "largest_spin_moment_within_a_sphere_μB": 0.38}, "structure": {"cell": {"a": 5.413, "b": 7.099, "c": 10.347, "alpha": 72.48, "beta": 89.83, "gamma": 89.75}, "sites": [["Sr", "1a", 0.003, -0.0001, -0.0007], ["La", "1a", 0.0092, 0.9156, 0.6412], ["La", "1a", 0.0117, 0.4245, 0.1359], ["La", "1a", 0.4909, 0.6711, 0.8898], ["La", "1a", 0.4912, 0.1742, 0.3892], ["La", "1a", 0.5165, 0.2427, 0.7559], ["La", "1a", 0.5156, 0.759, 0.2427], ["La", "1a", 0.9968, 0.5013, 0.4985], ["Cu", "1a", 0.0029, 0.9666, 0.3163], ["Cu", "1a", 0.0043, 0.4571, 0.8223], ["Cu", "1a", 0.5052, 0.2099, 0.0688], ["Zn", "1a", 0.5036, 0.7016, 0.5657], ["O", "1a", 0.0448, 0.7229, 0.9078], ["O", "1a", 0.0493, 0.2392, 0.4115], ["O", "1a", 0.248, 0.8295, 0.4364], ["O", "1a", 0.2496, 0.5629, 0.6915], ["O", "1a", 0.2589, 0.084, 0.1948], ["O", "1a", 0.2601, 0.3286, 0.9409], ["O", "1a", 0.463, 0.4908, 0.1602], ["O", "1a", 0.4649, 0.9757, 0.6596], ["O", "1a", 0.5268, 0.9368, 0.9776], ["O", "1a", 0.5355, 0.4487, 0.4791], ["O", "1a", 0.7503, 0.1054, 0.201], ["O", "1a", 0.7501, 0.3485, 0.9479], ["O", "1a", 0.7567, 0.857, 0.4455], ["O", "1a", 0.7576, 0.5912, 0.7002], ["O", "1a", 0.9531, 0.186, 0.7189], ["O", "1a", 0.9548, 0.6776, 0.2339]], "relaxed_in": "r²SCAN", "starting_structure": "a calculated one from the Alexandria database"}, "ground_state": {"method": "r²SCAN", "program": "dft", "energy_above_hull_meV_per_atom": 25, "magnetic_order": "antiferromagnetic"}, "notes_on_the_results": {"notes": ["In the calculated order, spins are opposed in all of the Cu1–Cu2 pairs at 5.25 Å and in all at 5.39 Å. An element's sites are numbered as they come in the structure. The real crystal's pattern can be another.", "It isn't an altermagnet, since a translation takes one spin's atoms to the other's, which makes the two spins' bands the same at every k-point. None of the orders that were searched is one.", "The remaining notes are on the crystal's structure and ground state.", "Against the structure on which the magnetic orders were first compared, the lowest one's relaxation shifts atoms by up to 0.06 Å.", "Without a U, the gap in r²SCAN of a compound with moments on an open d shell can be several times too narrow."]}}